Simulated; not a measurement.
{"formula": "Ra3CaSn2O6", "space_group": "P-3m1", "property": "refractive index and optical absorption", "method": {"name": "r²SCAN by independent particles, moved to HSE06's gap, without excitons, local fields, phonons or spin–orbit coupling", "program": "dft", "known_error": "In our tests on 54 crystals with direct gaps over 1.2 eV, it missed the refractive index measured below the gap by 3% on average, while Abbe numbers were about a quarter too high, and absorption near the edge was often only half the measured."}, "notes": ["The onsets share the error of HSE06's gap. In our tests on 31 oxides and halides of Zn, Cd, Ga, In, Ge, Sn or Sb, HSE06's gap was nearly always narrower than the measured one, by 0.55 eV on average.", "Coordinates of k are in the reciprocal axes of the conventional cell.", "The remaining notes are on the crystal's structure and ground state.", "Nearly all the compounds of Ra from which the hull is built are copies of like elements' compounds, so a missing competing phase is likelier than usual.", "The gap in r²SCAN is typically 20 to 30% too narrow, by our tests."], "caution": "Some of these results are doubtful; see the notes after them.", "values": {"refractive_index_at_long_wavelengths": 2.12, "electronic_permittivity": 4.5, "refractive_index_at_589_nm": 2.26, "refractive_index_at_589_nm_by_polarisation": {"across c": 2.32, "along c": 2.14}, "birefringence_at_long_wavelengths": 0.078, "birefringence_at_589_nm": 0.182, "abbe_number": null, "onset_of_direct_absorption_at_1_per_μm_eV": 2.82, "onset_above_band_gap_eV": 0.3, "onset_of_direct_absorption_at_10_per_μm_eV": 2.9, "direct_absorption_at_589_nm_per_μm": 0, "efficiency_of_an_ideal_solar_cell_0.5_μm_thick_by_direct_absorption_percent": 6.0}, "structure": {"cell": {"a": 6.192, "c": 7.288}, "sites": [["Ra", "1a", 0, 0, 0], ["Ra", "2d", "1/3", "2/3", 0.3689], ["Ca", "1b", 0, 0, 0.5], ["Sn", "2d", "1/3", "2/3", 0.8415], ["O", "6i", 0.1731, 0.8269, 0.6925]], "relaxed_in": "r²SCAN", "starting_structure": "a guess, made by putting other elements into another crystal's structure, with its cell estimated from like compounds, by learned potentials and a fit to DFT's volumes"}, "ground_state": {"method": "r²SCAN", "program": "dft", "energy_above_hull_meV_per_atom": 0, "magnetic_order": "none"}, "notes_on_the_results": {"notes": ["Every transition is moved up by 0.42 eV, which makes the least direct gap 2.82 eV, as in HSE06. The band gap in HSE06 is 2.51 eV, and without phonons nothing is absorbed between the two.", "The transition across r²SCAN's least direct gap, at a point near k = (0, 0, 0.19), is allowed: its Kane energy 2|p|²/m is 2.93 eV, as a mean over polarisations (4.4 across c and 0.00 along c). That is summed over the 2 transitions within about 0.03 eV of the lowest.", "Some polarisation reaches 1 per μm at 2.82 eV, and at 3.42 eV all of them do, a spread of 0.60 eV. By axis, it is first reached at 2.82 eV across c and 3.42 eV along c.", "Up to 10 eV, the mean ε₂, smoothed by 0.1 eV, has peaks of 4.4 at 3.4 eV, 5.1 at 6.0 eV and 3.9 at 8.3 eV.", "The mean index rises by 0.1778 from 656 to 486 nm, for an Abbe number of 7.1, which doesn't count, since with phonons the crystal would absorb some of that light across its indirect gap.", "Sunlight (AM1.5G) offers 6.0 mA/cm² above the band gap of 2.51 eV, of which a film 500 nm thick on a mirror, with no reflection at its front, absorbs 3.0 by direct transitions. With only the radiative loss of a perfect absorber with that gap, a film's efficiency would be 6.0%. With so indirect a gap a real film also absorbs with a phonon's help, as silicon does, and could be far more efficient."]}, "run_times": {"this_property": ["HSE06 single point with band energies (12 atoms, 4×4×4 k-mesh, bands at 3 k-points): 57 s on 32 vCPUs (Intel Xeon).", "r²SCAN single point with independent-particle optics, 2 runs (12 atoms, 100 k-points): 32 s (1 k-point for the optics, 40 empty bands) and 19 min (67 empty bands, k·p interpolation between the k-points) on 4 vCPUs (Intel Xeon).", "Together these used 1.8 vCPU-hours."]}}